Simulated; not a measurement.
{"title": "N in place of Si, by its depth in Si(001)-2×1", "sort": "surface segregation", "process": "epitaxy on Si from the vapour, or its doping, pretreatment or contamination", "equation": "N (deep) + Si (shallow) → N (shallow) + Si (deep)", "surface": "Si(001)-2×1: rows of dimers, eight to a cell. It is clean.", "series": [{"series": "surface segregation, as the dopant changes (crystal: Si; face: (001)-2×1; cover: none)", "what_changes": "the dopant", "here": "N"}, {"series": "surface segregation, as the crystal changes (dopant: N; face: (001)-2×1; cover: none)", "what_changes": "the crystal", "here": "Si"}, {"series": "surface segregation, as the face changes (dopant: N; crystal: Si; cover: none)", "what_changes": "the face", "here": "(001)-2×1"}, {"series": "surface segregation, as the cover changes (dopant: N; crystal: Si; face: (001)-2×1)", "what_changes": "the cover", "here": "none"}, {"series": "surface segregation, as the strain changes (dopant: N; crystal: Si; face: (001)-2×1; cover: none)", "what_changes": "the strain", "here": "none"}, {"series": "surface segregation, as the top layers change (dopant: N; crystal: Si; face: (001)-2×1; cover: none)", "what_changes": "the top layers", "here": "the crystal's own"}], "method": {"slab": "The slab has 14 atomic layers, and was built at the bulk's r²SCAN+rVV10 lattice constants. Its lowest two layers are held, as is the underside's ending of H. The top's reconstruction and cover were chosen, and weren't tested against others. The dopant was relaxed from the lattice's sites, and from those with four neighbours in the lattice also with one bond stretched. No other form, such as an interstitial, was searched for. For this record DFT relaxed all but the 64 held atoms of the slab's 256 (Si₂₂₃NH₃₂), in a periodic cell of 15.37 by 15.37 Å at 90° (2.36 nm²) that is 32.5 Å high.", "dft": "Plane-wave PAW DFT in our DFT code, with a cutoff of 510 eV (around which the plane waves fade out), the single k-point (0.25, 0.25), Gaussian smearing of 0.02 eV and a dipole correction. Structures were converged on r²SCAN+rVV10's own forces, to 0.03 eV/Å unless a doubt says otherwise, by our optimiser, in which a learned potential only chooses the next point. Each energy is then a single point with a search for lower electronic states, magnetic ones included. The values in HSE06-D3(BJ), rev-vdW-DF2 and RPBE are such single points on r²SCAN+rVV10's structures, and not those methods' own minima or saddles. RPBE has no dispersion term, so can put a state that dispersion binds, as it does a large adsorbed molecule, far too high.", "search": "Each slab was relaxed by DFT from the built lattice, with no search for rebuilt forms, so a lower form may exist.", "warnings": "The optimiser's points go through the program's interface for dynamics, which can warn of a trajectory's energy whenever the search jumps to an unrelated structure. A real change of electronic state at a given structure shows against its single point, and is then listed as a doubt."}, "known_errors": ["This sort of step missed our check against measurements. Against 6 measured segregation enthalpies on Si(001) and Ge(001), r²SCAN+rVV10 was off by 0.29 eV on average (53% of their mean size), and too low in 4. On the same structures the error was 0.30 eV (53%) in HSE06-D3(BJ), 0.26 eV (47%) in rev-vdW-DF2, 0.28 eV (51%) in RPBE. Of 9 differences over 0.3 eV between those cases, r²SCAN+rVV10 had the right sign in 8, and was off by 0.39 eV (72%) on average. The references are all one laboratory's, from growth that may not have reached equilibrium, and no compound was checked.", "On our structures, mostly of non-metals, VASP's single points repeated 133 of r²SCAN+rVV10's barriers to 0.008 eV on average (1% of their mean size), and 159 reaction energies to 0.012 eV (1%). A finer k-mesh moved such values by under 0.01 eV on average (under 1%), and by 0.17 eV at most.", "Segregation energies can depend more on the k-mesh than that average, where the dopant gives a carrier. A dopant can also give its carrier to the surface's own states, and its energy then needn't have levelled off by the deep reference's layer.", "Energies are electronic ones, extrapolated to no smearing, with no zero-point, thermal or entropy terms and no spin–orbit coupling. They hold for this slab and coverage, and the slab's size wasn't varied for this case."], "doubts": ["Some of these results are doubtful; see the notes after them."], "values": [{"quantity": "segregation energy to the top atomic layer", "definition": "The neutral slab's energy with the N atom there, less that with it in the ninth atomic layer, so it's negative where the shallower site is favoured. There is one N atom to 236 Å² of the face, so neither state is the dilute bulk's. A state whose carrier was spread out was also relaxed from the structure and moments of one in which it's trapped.", "eV": {"r²SCAN+rVV10": -2.42, "HSE06-D3(BJ)": -2.29, "rev-vdW-DF2": -2.18, "RPBE": -2.17}, "agreement": "The slab's 3 methods with dispersion agree on the sign, and span 0.24 eV, or 10% of r²SCAN+rVV10's value. RPBE, without dispersion, has the same sign as r²SCAN+rVV10."}, {"quantity": "segregation energy to the second atomic layer", "definition": "As for the value before, at this site.", "eV": {"r²SCAN+rVV10": -0.99, "HSE06-D3(BJ)": -0.88, "rev-vdW-DF2": -0.99, "RPBE": -0.99}, "agreement": "The slab's 3 methods with dispersion agree on the sign, and span 0.11 eV, or 11% of r²SCAN+rVV10's value. RPBE, without dispersion, has the same sign as r²SCAN+rVV10."}, {"quantity": "segregation energy to the third atomic layer (between the dimer rows)", "definition": "As for the value before, at this site.", "eV": {"r²SCAN+rVV10": 0.11, "HSE06-D3(BJ)": 0.18, "rev-vdW-DF2": 0.07, "RPBE": 0.01}, "agreement": "The slab's 3 methods with dispersion agree on the sign, and span 0.11 eV, or 100% of r²SCAN+rVV10's value."}, {"quantity": "segregation energy to the third atomic layer (under a dimer row)", "definition": "As for the value before, at this site.", "eV": {"r²SCAN+rVV10": -1.41, "HSE06-D3(BJ)": -1.3, "rev-vdW-DF2": -1.41, "RPBE": -1.35}, "agreement": "The slab's 3 methods with dispersion agree on the sign, and span 0.11 eV, or 8% of r²SCAN+rVV10's value. RPBE, without dispersion, has the same sign as r²SCAN+rVV10."}, {"quantity": "segregation energy to the fourth atomic layer (between the dimer rows)", "definition": "As for the value before, at this site.", "eV": {"r²SCAN+rVV10": 0.06, "HSE06-D3(BJ)": 0.15, "rev-vdW-DF2": 0.03, "RPBE": -0.02}, "agreement": "The slab's 3 methods with dispersion agree on the sign, and span 0.12 eV."}, {"quantity": "segregation energy to the fourth atomic layer (under a dimer row)", "definition": "As for the value before, at this site.", "eV": {"r²SCAN+rVV10": -1.66, "HSE06-D3(BJ)": -1.38, "rev-vdW-DF2": -1.41, "RPBE": -1.48}, "agreement": "The slab's 3 methods with dispersion agree on the sign, and span 0.28 eV, or 17% of r²SCAN+rVV10's value. RPBE, without dispersion, has the same sign as r²SCAN+rVV10."}, {"quantity": "segregation energy to the sixth atomic layer", "definition": "As for the value before, at this site.", "eV": {"r²SCAN+rVV10": 0.05, "HSE06-D3(BJ)": 0.19, "rev-vdW-DF2": -0.11, "RPBE": -0.02}, "agreement": "The slab's 3 methods with dispersion disagree on the sign, and span 0.30 eV."}], "notes": ["HSE06-D3(BJ)'s values are less sure, since the program warned of the state “N in the top atomic layer”, the state “N in the second atomic layer”, the state “N in the third atomic layer (between the dimer rows)”, the state “N in the third atomic layer (under a dimer row)”, the state “N in the fourth atomic layer (between the dimer rows)”, the state “N in the fourth atomic layer (under a dimer row)”, the state “N in the sixth atomic layer” and the state “N in the ninth atomic layer” (dispersion reference change, gap may close)."], "states": {"about": "All of these are r²SCAN+rVV10's, unless a key names another method. An atom's number is its place in the cell, and a bonded neighbour is any atom within about 1.3 times the sum of the covalent radii, which at a saddle can be a mere contact. Bader's charges are left out where their basins were doubtful, and on a slab with covalent bonds between like atoms, where their signs can mislead. Löwdin's are on another scale, and are too positive by the electrons that their orbitals miss, as their mean shows. Atoms' moments are Hirshfeld's. A slab's gap and edges are those of the whole thin slab at its k-points, surface states and underside included, so they aren't the material's own. Those points omit Γ, so they can overstate even the slab's gap, and serve only to compare states. The dipole is the whole cell's, and is positive where its positive end is on top.", "each": [{"state": "N in the top atomic layer", "formula": "Si₂₂₃NH₃₂", "forms_relaxed_by_dft": 2, "bonded_neighbours_Å": {"N11": "Si12 1.79, Si23 1.83, Si27 1.83"}, "loewdin_charges_e": {"N11": -0.86, "mean of all atoms": 0.04}, "moments_muB": {"cell": 1.0, "Si12": 0.51}, "gap_eV": {"r²SCAN+rVV10": 0.53, "HSE06-D3(BJ)": 0.88}, "band_edges_from_the_vacuum_eV": {"r²SCAN+rVV10": {"highest_filled": -5.22, "lowest_empty": -4.69}, "HSE06-D3(BJ)": {"highest_filled": -5.37, "lowest_empty": -4.49}}, "dipole_e_Å": -0.28, "positions_Å": "N11 8.48 7.69 23.78; Si12 10.22 7.69 24.20; Si23 7.92 6.04 23.22; Si27 7.92 9.34 23.22"}, {"state": "N in the second atomic layer", "formula": "Si₂₂₃NH₃₂", "forms_relaxed_by_dft": 5, "bonded_neighbours_Å": {"N23": "Si11 1.76, Si38 1.85, Si39 1.86"}, "loewdin_charges_e": {"N23": -0.85, "mean of all atoms": 0.04}, "moments_muB": {"cell": 1.0, "Si7": 0.31, "Si8": 0.25}, "gap_eV": {"r²SCAN+rVV10": 0.5, "HSE06-D3(BJ)": 0.79}, "band_edges_from_the_vacuum_eV": {"r²SCAN+rVV10": {"highest_filled": -5.25, "lowest_empty": -4.76}, "HSE06-D3(BJ)": {"highest_filled": -5.34, "lowest_empty": -4.55}}, "dipole_e_Å": -0.36, "positions_Å": "Si11 8.46 7.58 23.58; N23 7.85 6.20 22.67; Si38 6.14 5.90 22.03; Si39 9.41 5.73 21.78"}, {"state": "N in the third atomic layer (between the dimer rows)", "formula": "Si₂₂₃NH₃₂", "forms_relaxed_by_dft": 3, "bonded_neighbours_Å": {"N38": "Si22 1.82, Si58 1.84, Si54 1.84"}, "loewdin_charges_e": {"N38": -0.86, "mean of all atoms": 0.04}, "moments_muB": {"cell": 1.0, "Si23": 0.46}, "gap_eV": {"r²SCAN+rVV10": 0.5, "HSE06-D3(BJ)": 0.87}, "band_edges_from_the_vacuum_eV": {"r²SCAN+rVV10": {"highest_filled": -5.26, "lowest_empty": -4.76}, "HSE06-D3(BJ)": {"highest_filled": -5.42, "lowest_empty": -4.55}}, "dipole_e_Å": -0.33, "positions_Å": "Si22 3.93 5.81 22.74; N38 5.32 5.77 21.55; Si54 5.64 4.16 20.73; Si58 5.67 7.37 20.71"}, {"state": "N in the third atomic layer (under a dimer row)", "formula": "Si₂₂₃NH₃₂", "forms_relaxed_by_dft": 3, "bonded_neighbours_Å": {"N39": "Si55 1.90, Si59 1.90, Si24 2.00, Si23 2.00"}, "loewdin_charges_e": {"N39": -0.79, "mean of all atoms": 0.04}, "moments_muB": {"cell": 1.0, "Si4": 0.16, "Si15": 0.16}, "gap_eV": {"r²SCAN+rVV10": 0.25, "HSE06-D3(BJ)": 0.41}, "band_edges_from_the_vacuum_eV": {"r²SCAN+rVV10": {"highest_filled": -5.0, "lowest_empty": -4.75}, "HSE06-D3(BJ)": {"highest_filled": -4.97, "lowest_empty": -4.56}}, "dipole_e_Å": -0.4, "positions_Å": "Si23 8.09 5.82 22.82; Si24 11.13 5.71 22.82; N39 9.61 5.77 21.52; Si55 9.61 4.12 20.55; Si59 9.61 7.41 20.55"}, {"state": "N in the fourth atomic layer (between the dimer rows)", "formula": "Si₂₂₃NH₃₂", "forms_relaxed_by_dft": 3, "bonded_neighbours_Å": {"N58": "Si42 1.84, Si74 1.84, Si75 1.84"}, "loewdin_charges_e": {"N58": -0.87, "mean of all atoms": 0.04}, "moments_muB": {"cell": 1.0, "Si38": 0.47}, "gap_eV": {"r²SCAN+rVV10": 0.49, "HSE06-D3(BJ)": 0.83}, "band_edges_from_the_vacuum_eV": {"r²SCAN+rVV10": {"highest_filled": -5.24, "lowest_empty": -4.75}, "HSE06-D3(BJ)": {"highest_filled": -5.37, "lowest_empty": -4.54}}, "dipole_e_Å": -0.35, "positions_Å": "Si42 5.76 9.30 21.59; N58 5.77 8.09 20.20; Si74 4.22 7.79 19.26; Si75 7.33 7.79 19.28"}, {"state": "N in the fourth atomic layer (under a dimer row)", "formula": "Si₂₂₃NH₃₂", "forms_relaxed_by_dft": 3, "bonded_neighbours_Å": {"N59": "Si39 1.81, Si75 1.82, Si76 1.83"}, "loewdin_charges_e": {"N59": -0.88, "mean of all atoms": 0.04}, "moments_muB": {"cell": 1.0, "Si11": 0.49}, "gap_eV": {"r²SCAN+rVV10": 0.42, "HSE06-D3(BJ)": 0.67}, "band_edges_from_the_vacuum_eV": {"r²SCAN+rVV10": {"highest_filled": -5.12, "lowest_empty": -4.7}, "HSE06-D3(BJ)": {"highest_filled": -5.17, "lowest_empty": -4.5}}, "dipole_e_Å": -0.31, "positions_Å": "Si39 9.61 6.06 21.39; N59 9.61 7.36 20.13; Si75 8.00 7.62 19.31; Si76 11.23 7.61 19.32"}, {"state": "N in the sixth atomic layer", "formula": "Si₂₂₃NH₃₂", "forms_relaxed_by_dft": 4, "bonded_neighbours_Å": {"N87": "Si102 1.99, Si75 2.02, Si103 2.03, Si71 2.03"}, "loewdin_charges_e": {"N87": -0.73, "mean of all atoms": 0.04}, "moments_muB": {"cell": 1.0}, "gap_eV": {"r²SCAN+rVV10": 0.09, "HSE06-D3(BJ)": 0.16}, "band_edges_from_the_vacuum_eV": {"HSE06-D3(BJ)": {"highest_filled": -4.79, "lowest_empty": -4.64}}, "dipole_e_Å": -0.66, "positions_Å": "Si71 7.63 4.12 18.97; Si75 7.66 7.41 18.95; N87 7.65 5.77 17.78; Si102 6.04 5.76 16.61; Si103 9.34 5.77 16.66"}, {"state": "N in the ninth atomic layer", "formula": "Si₂₂₃NH₃₂", "forms_relaxed_by_dft": 3, "bonded_neighbours_Å": {"N139": "Si122 1.84, Si155 1.84, Si151 1.84"}, "loewdin_charges_e": {"N139": -0.86, "mean of all atoms": 0.04}, "moments_muB": {"cell": 1.0, "Si123": 0.47}, "gap_eV": {"r²SCAN+rVV10": 0.45, "HSE06-D3(BJ)": 0.79}, "band_edges_from_the_vacuum_eV": {"r²SCAN+rVV10": {"highest_filled": -5.21, "lowest_empty": -4.76}, "HSE06-D3(BJ)": {"highest_filled": -5.33, "lowest_empty": -4.54}}, "dipole_e_Å": -0.32, "positions_Å": "Si122 6.02 7.69 14.73; N139 7.27 7.69 13.38; Si151 7.59 6.09 12.51; Si155 7.59 9.28 12.51"}]}, "notes_on_the_results": {"doubts": ["As DFT relaxed the state “N in the fourth atomic layer (under a dimer row)”, Si15–Si43 formed.", "The slab is bonded otherwise in the state “N in the top atomic layer” than in “N in the ninth atomic layer” (Si123–Si139 formed), so the energy between them includes that rebuilding.", "The slab is bonded otherwise in the state “N in the second atomic layer” than in “N in the ninth atomic layer” (Si123–Si139 formed, and Si7–N23 parted), so the energy between them includes that rebuilding.", "The slab is bonded otherwise in the state “N in the third atomic layer (between the dimer rows)” than in “N in the ninth atomic layer” (Si123–Si139 formed, and Si23–N38 parted), so the energy between them includes that rebuilding.", "The slab is bonded otherwise in the state “N in the third atomic layer (under a dimer row)” than in “N in the ninth atomic layer” (Si7–Si35, Si12–Si43 and Si123–Si139 formed), so the energy between them includes that rebuilding.", "The slab is bonded otherwise in the state “N in the fourth atomic layer (between the dimer rows)” than in “N in the ninth atomic layer” (Si123–Si139 formed, and Si38–N58 parted), so the energy between them includes that rebuilding.", "The slab is bonded otherwise in the state “N in the fourth atomic layer (under a dimer row)” than in “N in the ninth atomic layer” (Si15–Si43 and Si123–Si139 formed, and Si43–N59 parted), so the energy between them includes that rebuilding.", "The slab is bonded otherwise in the state “N in the sixth atomic layer” than in “N in the ninth atomic layer” (Si123–Si139 formed), so the energy between them includes that rebuilding.", "In the state “N in the second atomic layer”, Si7–N23 has opened to 3.18 Å, so the dopant doesn't have all of that site's bonds."]}, "run_times": ["a run of our DFT code that needed more memory, 26 runs (256 atoms): 472 to 5,656 s each on 16 vCPUs (AMD EPYC, Intel Xeon).", "r²SCAN+rVV10 relaxation in our DFT code, with the learned potential PET-MAD choosing the steps, 26 runs (256 atoms): 405 to 2,019 s each on 32 vCPUs (AMD EPYC, Intel Xeon).", "r²SCAN+rVV10 single point in our DFT code, with a search for lower electronic states, 26 runs (256 atoms): 286 to 1,726 s each on 16 vCPUs (AMD EPYC, Intel Xeon, Intel Xeon 6975P-C).", "rev-vdW-DF2 single point in our DFT code, with a search for lower electronic states, 8 runs (256 atoms): 223 to 1,465 s each on 16 vCPUs (AMD EPYC, Intel Xeon).", "RPBE single point in our DFT code, with a search for lower electronic states, 8 runs (256 atoms): 165 to 500 s each on 16 vCPUs (AMD EPYC, Intel Xeon).", "HSE06-D3(BJ) single point in our DFT code, with a search for lower electronic states, 8 runs (256 atoms): 34 to 45 s each on one H100."]}